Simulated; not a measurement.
{"material": "amorphous SiO₂/largely crystalline HfO₂ with an oxide layer of 50% Al and 50% Po", "family": "dipole layers between amorphous silica and largely crystalline hafnia", "design": {"dopant": "Al", "codopant": "Po", "share": 50}, "added_cations_1e14_per_cm2": {"Al": 3.63, "Po": 3.63}, "method": "Learned potentials made this structure. NEP89 quenched the two films, and PET-MAD relaxed them, and then, with every mass set to 25 u, melted the middle of the stack at 5000 K, held it at 3200 K for 4.5 ps, cooled it to 1400 K in 9 ps and then to 100 K, and relaxed it. r²SCAN at 500 eV (PAW, Γ point, dipole correction) then relaxed it for up to 12 steps, towards 0.12 eV/Å. Atoms tagged 0 stayed where the potentials put them, and those tagged 2 moved as one body. The undoped stacks' and crystalline oxides' values were calculated beforehand in the DFT code, with the same PAW files. A threshold shift is the vacuum step of a blank, which is the same stack with a layer of HfO₂, less this stack's.", "check_against_measurements": "This method missed its check: for six elements, differences between mean shifts were 0.32 V off, where 0.25 was allowed and predicting no change gives 0.44. That supports a large change's direction, and not its size. The other quantities are unchecked. Measured with Al alone, in other stacks: +40 mV for each 10¹⁴/cm² (Suarez-Segovia et al., IEEE Electron Device Letters), and +0.12 V for 0.56 nm of its oxide (Zheng et al., IEEE Transactions on Electron Devices, 2022). No measured shift was compared for Po.", "limits": "There is no silicon channel, gate metal or fixed charge, and the layer was put at the interface by hand. The potentials have no explicit long-range electrostatics. PET-MAD's energies favour large dipoles more than r²SCAN's do, so it probably exaggerates differences between layers. The slab's free faces can set its gap. The melt's height is fixed by an assumed volume for each oxide, which the added thickness mostly repeats.", "note": "This is one small glass. Its step scatters from glass to glass by 0.6 to 1.2 V, depending on the layer, so only the mean of many is a prediction. A state's shares are as the DFT code divides it among the atoms, and another division would give other shares.", "zero_of_the_shifts": "The blank only adds HfO₂ to HfO₂, which should shift nothing, yet its vacuum step lies 0.26 ± 0.05 V from that of the stack with no layer, for an unknown cause. So the zero of these shifts is unsure by about that much, and those from the blank were mostly more negative than the measured ones.", "threshold_shift_of_all_cells_V": {"mean": -0.625, "standard_error": 0.078, "cells": 123, "mean_from_the_stack_with_no_layer": -0.358}, "r2SCAN": {"vacuum_step_hafnia_less_silica_eV": -0.942, "slab_gap_eV": 3.485, "highest_filled_state_shares": {"O": 0.93, "Si": 0.0, "Hf": 0.05, "Po": 0.01, "Al": 0.0}, "lowest_empty_state_shares": {"O": 0.49, "Si": 0.02, "Hf": 0.02, "Po": 0.46, "Al": 0.0}, "threshold_shift_V": -0.324, "largest_force_left_eV_per_angstrom": 0.103, "dopants": {"Al": {"effective_coordination_number": 4.23, "oxygen_bond_angstrom": 1.815, "share_of_its_oxygens_on_Si": 0.21, "share_of_its_oxygens_on_Hf": 0.57}, "Po": {"effective_coordination_number": 3.51, "oxygen_bond_angstrom": 2.075, "share_of_its_oxygens_on_Si": 0.23, "share_of_its_oxygens_on_Hf": 0.38}}, "Si_O_Si_bridges": 45, "oxygens_on_one_Si": 6, "O_O_bonds": 0}, "structure_from_the_learned_potentials": {"cell_angstrom": [10.5, 10.5, 29.0], "elements": "O O Si O O O O O O Si Si O Si Si Si O O O Si O O O Si O O O Si Si O O Si O O O Si O Si O O Si O O O O O Si O Si O Si Si O O Si Si Si O O O O O Si O O O O Si Si O O O O Hf O O Hf Hf O O Hf O O O Hf O O O O O O O O O Hf O O O Hf Hf O O Hf O Hf O O Hf O Hf O Hf O O O Hf O Hf Hf O O O O O Hf Hf O Hf Hf Hf Hf O O O O O O Hf O O O O Hf O O Po O Al O O O Al Al O O Po O Po O O O O Po O Al O O", "tags": "0111101110000010111110111110000101101110001000100110001101101110110101012112212111112221121122221122211112222121211112222211211211111122112222221111111111111111111111", "positions_angstrom": [[4.499, 5.243, 8.06], [1.985, 2.604, 9.728], [9.05, 4.931, 14.76], [7.424, 7.687, 14.332], [2.387, 8.629, 11.843], [5.368, 9.921, 7.89], [5.752, 5.99, 12.852], [9.701, 0.299, 10.023], [9.912, 5.832, 10.729], [0.792, 3.009, 8.71], [7.914, 2.068, 6.436], [8.447, 5.785, 8.569], [2.76, 0.124, 5.696], [0.438, 2.083, 5.925], [8.715, 6.638, 9.95], [2.792, 8.955, 5.282], [3.416, 2.497, 11.981], [8.93, 8.207, 9.489], [5.836, 5.012, 14.148], [7.632, 6.882, 11.169], [10.178, 8.746, 11.579], [0.823, 3.657, 5.541], [3.546, 8.282, 10.783], [6.066, 1.056, 9.881], [7.649, 9.908, 11.283], [8.109, 1.994, 11.291], [4.643, 2.203, 12.996], [3.788, 9.513, 8.083], [1.086, 4.467, 7.991], [6.609, 2.054, 5.431], [2.963, 7.455, 6.113], [3.252, 6.894, 9.981], [4.731, 3.863, 5.806], [9.759, 4.765, 13.283], [4.198, 5.636, 9.579], [4.02, 1.155, 5.277], [2.538, 3.429, 11.005], [0.915, 6.693, 12.709], [5.054, 8.072, 11.481], [8.201, 5.135, 7.112], [9.337, 1.757, 5.683], [6.716, 5.608, 6.543], [0.12, 1.68, 12.125], [8.079, 3.522, 7.14], [2.84, 0.066, 7.315], [6.01, 0.874, 8.305], [5.669, 5.885, 10.161], [5.057, 2.26, 5.963], [9.622, 5.495, 6.342], [9.659, 1.736, 10.819], [6.921, 0.891, 11.243], [3.342, 8.028, 7.59], [1.396, 0.926, 5.235], [5.08, 5.308, 6.53], [0.921, 8.315, 12.519], [0.215, 5.395, 12.08], [7.493, 1.018, 7.626], [6.141, 0.42, 15.38], [7.424, 4.859, 14.614], [1.676, 6.366, 6.13], [3.614, 4.413, 10.383], [6.054, 6.736, 11.464], [9.992, 2.889, 9.697], [4.261, 6.503, 5.732], [3.568, 9.488, 9.695], [9.464, 3.629, 15.696], [0.707, 5.04, 6.479], [9.096, 9.405, 10.603], [0.707, 1.94, 7.507], [5.816, 1.211, 12.397], [5.08, 1.998, 7.576], [8.942, 1.073, 14.449], [9.114, 4.653, 22.226], [1.46, 8.263, 16.284], [5.582, 0.732, 18.085], [3.862, 2.066, 23.331], [7.362, 2.067, 23.333], [3.966, 4.923, 18.093], [5.611, 6.015, 23.706], [2.025, 8.749, 18.228], [2.111, 0.017, 20.089], [5.575, 10.028, 20.179], [9.08, 7.358, 20.002], [9.182, 8.739, 18.489], [0.358, 8.789, 21.95], [9.115, 3.21, 23.755], [3.862, 8.788, 21.947], [6.26, 8.419, 16.37], [8.063, 1.855, 17.492], [3.866, 6.067, 21.747], [7.32, 4.428, 18.228], [7.999, 7.066, 17.723], [7.356, 8.787, 21.948], [9.107, 9.901, 22.233], [7.36, 6.068, 21.747], [9.108, 0.767, 23.705], [2.066, 4.9, 19.95], [0.359, 6.127, 19.688], [5.61, 9.905, 22.236], [7.367, 3.538, 21.939], [2.111, 3.208, 23.749], [0.256, 0.938, 19.646], [5.754, 2.256, 19.987], [5.45, 3.564, 18.499], [9.205, 4.812, 19.993], [0.363, 6.069, 21.746], [5.615, 4.655, 22.224], [5.611, 0.77, 23.712], [0.359, 7.312, 23.336], [9.146, 10.152, 20.109], [3.861, 7.313, 23.336], [8.956, 2.126, 19.74], [9.106, 8.456, 23.76], [5.578, 4.981, 20.087], [9.227, 3.496, 18.286], [0.363, 10.003, 18.223], [7.425, 6.16, 19.489], [0.361, 2.065, 23.33], [2.11, 6.013, 23.702], [3.865, 3.537, 21.937], [2.11, 0.766, 23.703], [0.358, 0.818, 21.746], [3.604, 9.966, 18.125], [7.261, 0.865, 19.496], [7.357, 7.312, 23.337], [2.152, 5.706, 16.35], [2.111, 3.964, 17.755], [2.11, 9.9, 22.231], [5.49, 9.039, 18.141], [3.92, 6.32, 19.562], [5.724, 7.408, 19.421], [2.441, 2.935, 16.077], [0.286, 7.388, 18.124], [9.556, 6.292, 15.548], [3.868, 0.818, 21.748], [2.11, 8.456, 23.758], [4.062, 0.875, 19.63], [4.94, 5.524, 15.355], [7.358, 0.818, 21.749], [0.363, 3.538, 21.935], [5.608, 8.459, 23.765], [2.114, 4.652, 22.224], [9.111, 6.015, 23.704], [5.613, 3.212, 23.75], [5.729, 8.858, 14.409], [3.468, 2.481, 18.552], [0.322, 9.399, 15.508], [5.396, 3.526, 13.571], [9.282, 8.908, 16.299], [0.645, 2.538, 18.456], [3.717, 6.6, 16.065], [0.606, 6.559, 16.546], [0.23, 4.975, 17.846], [0.638, 9.054, 13.867], [0.231, 2.009, 14.286], [3.981, 7.963, 14.924], [3.88, 1.462, 16.211], [3.805, 7.488, 17.701], [0.913, 0.583, 15.549], [2.184, 7.49, 19.799], [3.869, 1.392, 14.157], [7.357, 2.016, 15.554], [7.422, 9.638, 18.396], [8.04, 7.658, 16.006], [1.35, 4.27, 11.747], [5.333, 2.901, 16.486]]}, "structure_after_r2SCAN": {"cell_angstrom": [10.5, 10.5, 29.0], "elements": "O O Si O O O O O O Si Si O Si Si Si O O O Si O O O Si O O O Si Si O O Si O O O Si O Si O O Si O O O O O Si O Si O Si Si O O Si Si Si O O O O O Si O O O O Si Si O O O O Hf O O Hf Hf O O Hf O O O Hf O O O O O O O O O Hf O O O Hf Hf O O Hf O Hf O O Hf O Hf O Hf O O O Hf O Hf Hf O O O O O Hf Hf O Hf Hf Hf Hf O O O O O O Hf O O O O Hf O O Po O Al O O O Al Al O O Po O Po O O O O Po O Al O O", "tags": "0111101110000010111110111110000101101110001000100110001101101110110101012112212111112221121122221122211112222121211112222211211211111122112222221111111111111111111111", "positions_angstrom": [[4.499, 5.243, 8.06], [2.038, 2.619, 9.677], [9.209, 4.891, 14.638], [7.624, 7.648, 14.175], [2.548, 8.629, 11.88], [5.368, 9.921, 7.89], [5.876, 5.946, 12.765], [9.777, 0.311, 9.949], [10.047, 5.838, 10.635], [0.792, 3.009, 8.71], [7.914, 2.068, 6.436], [8.447, 5.785, 8.569], [2.76, 0.124, 5.696], [0.438, 2.083, 5.925], [8.819, 6.64, 9.904], [2.792, 8.955, 5.282], [3.502, 2.433, 11.92], [9.015, 8.2, 9.418], [5.993, 4.945, 14.039], [7.765, 6.87, 11.143], [10.368, 8.745, 11.423], [0.823, 3.657, 5.541], [3.664, 8.273, 10.784], [6.122, 1.03, 9.878], [7.775, 9.87, 11.234], [8.191, 1.954, 11.293], [4.749, 2.141, 12.917], [3.788, 9.513, 8.083], [1.086, 4.467, 7.991], [6.609, 2.054, 5.431], [2.963, 7.455, 6.113], [3.346, 6.871, 10.018], [4.731, 3.863, 5.806], [9.882, 4.733, 13.152], [4.29, 5.623, 9.586], [4.02, 1.155, 5.277], [2.648, 3.401, 10.951], [1.019, 6.7, 12.638], [5.191, 8.07, 11.439], [8.201, 5.135, 7.112], [9.337, 1.757, 5.683], [6.716, 5.608, 6.543], [0.232, 1.659, 12.065], [8.079, 3.522, 7.14], [2.84, 0.066, 7.315], [6.01, 0.874, 8.305], [5.782, 5.906, 10.091], [5.057, 2.26, 5.963], [9.622, 5.495, 6.342], [9.735, 1.717, 10.796], [7.022, 0.84, 11.206], [3.342, 8.028, 7.59], [1.396, 0.926, 5.235], [5.08, 5.308, 6.53], [1.043, 8.322, 12.448], [0.343, 5.4, 11.988], [7.493, 1.018, 7.626], [6.378, 0.333, 15.222], [7.584, 4.782, 14.489], [1.676, 6.366, 6.13], [3.773, 4.368, 10.39], [6.185, 6.728, 11.402], [10.017, 2.909, 9.706], [4.261, 6.503, 5.732], [3.611, 9.476, 9.698], [9.657, 3.592, 15.55], [0.707, 5.04, 6.479], [9.219, 9.397, 10.52], [0.707, 1.94, 7.507], [5.923, 1.126, 12.366], [5.08, 1.998, 7.576], [9.146, 1.027, 14.377], [9.357, 4.597, 22.048], [1.657, 8.219, 16.119], [5.799, 0.696, 17.91], [4.106, 2.01, 23.153], [7.606, 2.011, 23.155], [4.202, 4.892, 17.936], [5.855, 5.959, 23.528], [2.257, 8.7, 18.065], [2.348, -0.052, 19.9], [5.798, 9.985, 19.998], [9.306, 7.31, 19.844], [9.399, 8.698, 18.334], [0.602, 8.734, 21.772], [9.358, 3.155, 23.577], [4.105, 8.733, 21.769], [6.476, 8.374, 16.217], [8.263, 1.817, 17.32], [4.11, 6.011, 21.569], [7.552, 4.384, 18.047], [8.207, 7.024, 17.565], [7.6, 8.732, 21.77], [9.35, 9.846, 22.055], [7.604, 6.013, 21.569], [9.351, 0.711, 23.527], [2.291, 4.843, 19.759], [0.576, 6.084, 19.525], [5.853, 9.849, 22.058], [7.61, 3.483, 21.761], [2.355, 3.152, 23.571], [0.492, 0.887, 19.473], [5.994, 2.214, 19.81], [5.683, 3.534, 18.334], [9.437, 4.758, 19.814], [0.606, 6.014, 21.568], [5.858, 4.599, 22.046], [5.854, 0.714, 23.534], [0.602, 7.256, 23.158], [9.391, 10.105, 19.932], [4.104, 7.257, 23.158], [9.198, 2.073, 19.566], [9.35, 8.401, 23.582], [5.819, 4.934, 19.911], [9.452, 3.442, 18.117], [0.589, 9.966, 18.035], [7.656, 6.108, 19.323], [0.604, 2.01, 23.152], [2.353, 5.957, 23.524], [4.108, 3.481, 21.759], [2.354, 0.71, 23.525], [0.602, 0.762, 21.568], [3.828, 9.932, 17.937], [7.499, 0.829, 19.332], [7.6, 7.257, 23.159], [2.362, 5.686, 16.216], [2.328, 3.956, 17.629], [2.353, 9.844, 22.053], [5.721, 9.001, 17.979], [4.162, 6.283, 19.405], [5.956, 7.365, 19.261], [2.655, 2.928, 15.958], [0.509, 7.355, 17.972], [9.735, 6.251, 15.409], [4.112, 0.762, 21.57], [2.354, 8.4, 23.58], [4.294, 0.831, 19.465], [5.132, 5.468, 15.262], [7.601, 0.763, 21.571], [0.606, 3.482, 21.757], [5.851, 8.404, 23.587], [2.358, 4.596, 22.046], [9.354, 5.959, 23.526], [5.856, 3.157, 23.572], [5.944, 8.81, 14.262], [3.708, 2.438, 18.379], [0.51, 9.395, 15.424], [5.529, 3.47, 13.458], [9.472, 8.873, 16.168], [0.877, 2.508, 18.301], [3.922, 6.582, 15.92], [0.802, 6.513, 16.4], [0.434, 4.947, 17.669], [0.686, 9.094, 13.758], [0.416, 1.956, 14.195], [4.2, 7.926, 14.778], [4.054, 1.448, 16.129], [4.026, 7.454, 17.548], [1.129, 0.569, 15.454], [2.411, 7.436, 19.631], [4.014, 1.333, 14.092], [7.525, 1.942, 15.408], [7.647, 9.609, 18.23], [8.238, 7.627, 15.848], [1.484, 4.276, 11.69], [5.558, 2.854, 16.328]]}, "run_times": ["melt and quench of 2 cells with the learned potential PET-MAD, 64 runs (166 atoms): 2,505 to 5,119 s each on 4 vCPUs (AMD EPYC, Intel Xeon).", "r²SCAN relaxation, 127 runs (166 atoms): 404 to 3,787 s each on 16 vCPUs (AMD EPYC, Intel Xeon).", "HSE06 single point, 4 runs (166 atoms): 652 to 1,815 s each on 16 vCPUs (AMD EPYC, Intel Xeon)."]}